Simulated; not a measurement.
{"film": "CuAl2", "face": "θ-CuAl₂(001)", "precursor": "[CuI]3", "co_reactants": ["Al(C2H5)3"], "about": "A calculated cycle of thermal atomic layer deposition (ALD), in growth on one face of the film itself, so it says nothing of nucleation on another material. Its values are calculated, and use a measurement only where they say so. The precursor and the process may never have been tried, and volatility wasn't calculated. * marks an adsorbed species, (g) a gas and (s) a solid. Formulas show which atoms are joined, and no multiple bonds.", "caveat": "In rev-vdW-DF2's tests of this slab with Cl, CO and an adatom, a finer k-mesh than the energies' moved an energy of adsorption by up to 0.07 eV (5.8%), a wider cell (where the site was the same) by 0.02 eV (1.8%), and more held layers by 0.10 eV (8.0%), where the percentages are of those energies' mean size. The film is taken to be this form of the crystal, though it may grow in another, or be amorphous.", "series": ["Thermal ALD on θ-CuAl₂(001) with Al(C2H5)3, in which the metal's precursor changes", "Thermal ALD on θ-CuAl₂(001) from [CuI]3, in which the co-reactant changes", "Thermal ALD from [CuI]3 and Al(C2H5)3, in which the film or its face changes"], "conditions": "[CuI]3 at 10 Pa for 2 s, then Al(C2H5)3 at 100 Pa for 10 s, each followed by 5 s in vacuum. Single CuI units are in equilibrium with larger molecules, which are taken to land as such units with no barrier. Single Al(C2H5)3 units are in equilibrium with larger molecules, which are taken to land as such units with no barrier.", "method": {"slab": "The slab was cut from the crystal at rev-vdW-DF2's lattice (a = 6.044, c = 4.870 Å), and is 7.1 Å thick, with its lowest 55% of atoms held and Al outermost. In rev-vdW-DF2 it had the lowest surface energy of 29 endings of 9 low-index faces that aren't polar, each in its smallest cell, at chemical potentials midway between those of the film's equilibria with its two neighbouring solids.", "dft": "Plane-wave PAW DFT in our DFT code. Each adsorbed fragment and each step was calculated alone on a slab about 11 to 14 Å wide. Learned potentials proposed poses and paths, and rev-vdW-DF2 gave the structures and the adsorbates' harmonic vibrations. r²SCAN+rVV10, optB88-vdW and RPBE are single points on those. optB88-vdW is close kin to rev-vdW-DF2, so their agreement shows little. RPBE has no dispersion, and can leave a molecule unbound on those structures, which acts as a false barrier to its landing, so its kinetics means little for bulky precursors.", "network": "The steps were listed by rule: the loss of each ligand, the scissions of small fragments, chosen transfers of H and of ligands, and the ways to volatile products. A step outside that list may be faster. A metal complex or silane that any of our cycles doses is taken only in the pose in which it lands, even where a step makes it on the face. Some have a form that is lower by 0.2 to about 2 eV, so such a step can be far too slow. No step here joins C* to C2*, which can matter. The co-reactant by itself runs on all this cycle's steps, which depend on the precursor's ligands, so its own deposit, and whether growth counts as self-limited, can differ greatly between cycles on one face.", "rates": "Harmonic transition-state theory, on the adsorbates' own modes less a saddle's lowest, with those under 50 cm⁻¹ raised to that, and ideal gases with their full entropy. There's no tunnelling, and equivalent paths count once. Diffusion and a molecule's landing in its adsorbed state are assumed to have no barrier. An atom joins or leaves a solid, with no barrier, as a bare adatom. On a flat face a lone one usually lies well above the solid, so the last ligand may leave more easily at a real step or island. A metal atom can also do so with one of the face's O, as at a kink, and in a further run with one halogen. Either can give etching, which may or may not be real. Where DFT's layers of a compound film's own elements, or of Al or Zn, gather into islands, atoms also pass straight between those and the solids, which can speed etching as well as growth, though a step's values are a lone adatom's. Other atoms first have to leave theirs.", "simulation": "Our own mean-field rate equations, with 15 sites a nm² and nothing fitted to measurements, ran from the clean face for up to 100 cycles. Residues can go on building up for thousands, so even a growth that isn't marked as still changing may later fall, or stop. By-products never return, one with a metal, Si or B but no C or H leaves no faster than its vapour pressure in that functional allows (where it isn't also a reactant, and the calculated solids and 100 Pa of O2 can make it up; RPBE's is often many powers of ten above the others', and can give false etching), and the face keeps its structure. In a cycle, residues stay on top and block the face, and a solid that their chemical potentials favour is only noted. The precursor was also run by itself, on the steps that all its cycles on this face share, and once more with its metal's carbides, nitrides, oxides and phosphides free to grow and one atomic layer of the film within reach. Any carbon of its own can also become graphite, with no barrier, in a third such run, and in no other. In those three its own O, and its N except on a nitride, are crowded as its other fragments are. No other solid has a surface of its own, so the model can miss the growth of an oxide that ends a real window. The cycles ended sooner only where they repeated exactly, or were very slow to integrate. Any others are marked as still changing if their deposit varied by over 5% plus 0.005 atoms a nm² in the last 30, unless they swing. A swing's mean can depend on the time steps. The metal and each calculated compound of the film's two elements can grow, with no barrier to nucleation or to mixing, though a bare metal atom reaches a compound only through its pure solid, and one atomic layer of the earlier film can react in each cycle, or in the whole of a reactant's run by itself. Many windows rest on that depth. Bare foreign adatoms that are under 1e-20 a site name no solid, unless the face also holds islands of them, or bare carbon chains.", "crowding": "A fragment's binding weakens as in DFT's layers of it, or of one with the same two or more atoms other than H, and steeply beyond the densest, which a small cell can make too sharp for a large ligand. Any other, and NH3, is raised by the layer's spreading pressure times its van der Waals footprint, and if it's volatile by at most its binding. Any attraction in DFT's layers is left out, unless single atoms gather into islands. A gas with a calculated vapour pressure counts as volatile above 1e-4 Pa, a sharp switch that can itself start or stop the growth. Only this cycle's own layers lend their curves, so another cycle on this face may crowd the same fragment differently. A molecule that may lie on top of the layer takes almost no room, so one that evaporates slowly can pile up past a layer. A metal complex's saddle is raised as its reactants are, and any other by the mean of its two sides. There are no hydrogen bonds between unlike species, so NH3 and H2O are hindered too much. In 5678 of our rev-vdW-DF2 calculations of a fragment or a saddle in a layer of another, made after this rule was chosen, the mean rise was 0.52 eV, and 0.80 eV by this rule, whose mean error was 0.50 eV (77% of the rises' mean size). 40% of those layers were of O, CO, Cl or F, and 75% on pure metals. A full layer can jam, since a step's products need their whole size in it, which can give a false lack of growth. Growth can be very sensitive to those sizes: making one residue 7% smaller cut one cycle's a hundredfold, and giving fragments that differ only in H their own sizes, in place of one, moved some onsets by over 200 K, in several functionals alike. The model also assumes that H crowds only H, that bare metal atoms crowd only each other, that a co-reactant's own O, N, halogen, Si, B, Al or Zn species crowd only each other (but for O beside a halide or oxide precursor), and that all the rest crowd each other. In DFT's layers those groups do crowd each other. The assumption stands in for a real layer's defects and for reactions on top of it, so the groups' amounts can add up to more than a real face holds. One further run has a single group."}, "checks_against_measurements": ["This model missed our pass mark against published processes (70% of each outcome right, and temperatures within 50 K, better than guessing their median and 75% in order). So did an earlier version, whose cases guided its changes. It ran at its own doses, on flat faces, and is fitted to no case, but wasn't built blind to any. Growth counted, self-limited or not, at any temperature that the paper tried, unless one foreign solid stayed favoured. The figures are rev-vdW-DF2's. Its new cases are too few for a pass. Of 6 processes that grew the metal, it grew it in 3, but all of those are just old cases with one more dose. In 6 that grew an oxide or a nitride, it grew no metal, but nothing else either. For 7 precursors, its temperatures of decomposition were a mean 219 K from the published ones (42% of the absolute temperature; +162 K with its sign), or 120 K (23%; +40 K) if their carbon can become graphite, against 85 K for guessing their median. Many of the published ones are only upper bounds, and one is disputed. On the old cases, which are no test of the changes, it grew the metal in 19 of the 24 that did (RPBE in 4, and rev-vdW-DF2 in 2 if every adsorbate crowds every other), and wrongly in 3 of the 11 that didn't. It was off by 78 K (16%; +58 K) in 18 lowest reported temperatures of growth, against 47 K for guessing, and by 267 K (50%; +255 K) in 8 of decomposition, or 126 K (24%; +37 K) with graphite, against 86 K. Temperatures outside 50 to 650 °C count as those ends, and without graphite 9 of the 15 precursors didn't decompose below 650 °C. Most of the processes that grew the metal burn the ligands of Ru, Rh or Ir, and none confirms the model's growth from a chloride, or of a silicide or an aluminide.", "Against the tabulated enthalpies of 26 whole reactions of 12 precursors (halides, carbonyls and RuO₄), for each molecule of precursor, the mean absolute error was 1.57 eV (47% of the mean size) in rev-vdW-DF2, 1.59 (47%) in r²SCAN+rVV10, 1.94 (57%) in optB88-vdW and 1.76 (52%) in RPBE. Every one was too far uphill in every method, so the methods' spread doesn't show this error. VASP repeated three of them in all but RPBE, and was a further 0.05 to 0.36 eV uphill (2% to 13% of the error). In rev-vdW-DF2, 93 differences between them of over 0.3 eV (5.1 on average) were 15% off, and 95% had the right sign. So rev-vdW-DF2 missed our pass mark (0.5 eV and 15%). For 3 that burn two precursors' ligands, the mean absolute error was 5.53 eV (8.9% of the mean size) in rev-vdW-DF2, 4.46 (7.1%) in r²SCAN+rVV10, 5.67 (9.1%) in optB88-vdW and 4.88 (7.8%) in RPBE. So rev-vdW-DF2 missed our pass mark (the same).", "Against 15 barriers of small molecules on Ru, Rh, Ir and NiAl, derived from measurements (three are those of functionals that match molecular beams, one of them RPBE), the mean absolute error was 0.41 eV (46% of the mean size) in rev-vdW-DF2, 0.50 (55%) in r²SCAN+rVV10, 0.35 (39%) in optB88-vdW and 0.16 (18%) in RPBE. On average rev-vdW-DF2 put the 7 from the gas 0.56 eV (77%) too low, the 5 splittings on the surface 0.29 eV (31%) too low and the 3 recombinations 0.28 eV (22%) too high. In rev-vdW-DF2, 29 differences between them of over 0.2 eV (0.87 on average) were 58% off, and 86% had the right sign. So rev-vdW-DF2 missed our pass mark (0.2 eV and 25%, with differences under 50% off and 85% right in sign). RPBE met it. Trends between faces are barely tested. No measured case had a halogen, a precursor or a large ligand, or was on Mo or a silicide.", "Against 9 binding energies of H, O and small molecules on Ru, Rh and Ir, derived from measurements, the mean absolute error was 0.33 eV (29% of the mean size) in rev-vdW-DF2, 0.49 (43%) in r²SCAN+rVV10, 0.33 (29%) in optB88-vdW and 0.29 (25%) in RPBE. In rev-vdW-DF2, all of them were too strong. RPBE's error is mostly that of NH₃ and two alkanes, which it binds too weakly or not at all. In rev-vdW-DF2, 7 differences between them of over 0.2 eV (0.61 on average) were 25% off, and 100% had the right sign. So rev-vdW-DF2 missed our pass mark (0.2 eV and 25%, with differences under 50% off and 85% right in sign). Trends between faces are barely tested. No measured case had a halogen, a precursor or a large ligand, or was on Mo or a compound."], "this_network": {"fragments": 36, "steps": {"with a saddle": 51, "with no saddle on their lowest proposed path": 1, "with an estimated top": 2, "dropped, since a fragment of theirs falls apart by itself": 1, "left out for want of a value": 1}, "layers": 10, "left_out": ["AlI* + H* → Al* + HI*"]}, "how_steps_are_given": "Each functional's list is the reaction energy and the barrier (electronic, in eV), and log10 of the rate constant per second at 200, 300 and 400 °C. All are for the bare face, and count from reactants that lie apart, so crowding changes them. A rate is the constant times each reactant's coverage, and a landing's is for one site at its dose's pressure. The bonds and the prefactor are rev-vdW-DF2's, and the prefactor goes with the electronic barrier at 300 °C. The lists of fastest steps rank only scissions, chosen transfers and desorption, and not additions or most other reverse steps, which may be faster.", "cycle": {"simulation": "rev-vdW-DF2's at 125 °C", "outcome": "self-limited growth, off the film's composition, with solid C favoured", "its last cycle's balance for each Cu atom, to two figures, without traces but with side reactions, which an endless supply of gas can make huge": "Al(C2H5)3(g) + 0.33 [CuI]3(g) → 0.98 Cu(s) + 0.99 Al(C2H5)2I(g) + 0.61 C2H4(g) + 0.4 C2H6(g) + 0.12 H2(g)", "route": "One closed route along that cycle's net flows, for one unit of Cu. Others run beside it, so its net reaction needn't be the balance.", "net": {"reaction": "Al(C2H5)3(g) + 1/3 [CuI]3(g) → Cu(s) + Al(C2H5)2I(g) + 1/2 C2H4(g) + 1/2 C2H6(g)", "electronic energy, and free energy at 200, 300 and 400 °C with each gas at 1 bar, in eV": {"rev-vdW-DF2": [-0.94, -1.29, -1.36, -1.42], "r²SCAN+rVV10": [-1.06, -1.41, -1.48, -1.54], "optB88-vdW": [-0.9, -1.25, -1.32, -1.39], "RPBE": [-0.75, -1.1, -1.17, -1.23]}, "agreement": "The functionals agree on the sign at 300 °C, where they differ by up to 0.31 eV, or 23% of its mean size.", "by_other_methods": {"about": "Enthalpy at 298 K, partly from measurement. The gases and the solid's free atoms are in each method, in Gaussians, with rev-vdW-DF2's vibrations. The atoms condense by their elements' measured enthalpies of sublimation (CRC Handbook, 2000), and a compound forms from its elements in rev-vdW-DF2. It has no spin–orbit coupling, whose lowering of a heavy atom would put deposition further downhill. No rate or simulation uses it. Against the tabulated enthalpies of 12 reductions of gaseous halides and oxides by H₂, the mean absolute error was 0.46 eV (20% of the mean size) in ωB97M-V, 0.55 (23%) in ωB97M(2) and 0.35 (15%) in CCSD(T). So ωB97M-V missed our pass mark (0.5 eV and 15%). On the 26 reactions by which the slabs' methods were checked, the mean absolute error was 0.72 eV (21% of the mean size) in ωB97M-V, 0.85 (25%) in ωB97M(2) and 0.32 (9.4%) in CCSD(T). On the 3 that burn ligands, the mean absolute error was 1.68 eV (2.7% of the mean size) in ωB97M-V, 1.68 (2.7%) in ωB97M(2) and 0.32 (2.1%) in CCSD(T) (on the 1 that gave a value). No scored case had Rh or Ir.", "enthalpy_at_25_°C_eV": {"CCSD(T)": -0.61, "ωB97M-V": -0.74, "ωB97M(2)": -0.54}}}, "doses": [{"dose": "[CuI]3", "sum": "1/3 [CuI]3(g) → Cu(s) + I*", "steps": [{"step": "[CuI]3(g) → 3 CuI*", "times": "1/3", "rev-vdW-DF2": [-4.29, 0.0, 3.5, 3.5, 3.5], "r²SCAN+rVV10": [-4.46, 0.0, 3.5, 3.5, 3.4], "optB88-vdW": [-4.29, 0.0, 3.5, 3.5, 3.4], "RPBE": [-3.03, 0.0, 3.5, 3.5, 3.5]}, {"step": "CuI* → Cu* + I*", "rev-vdW-DF2": [0.22, 0.31, 8.7, 9.3, 9.7], "r²SCAN+rVV10": [0.01, 0.12, 10.7, 11.0, 11.1], "optB88-vdW": [0.21, 0.28, 9.0, 9.5, 9.9], "RPBE": [0.34, 0.42, 7.5, 8.3, 8.9], "bonds_at_the_saddle": "Cu–I 3.01 Å", "log10_prefactor": 12.0}, {"step": "Cu* → Cu(s)", "reaction_energy_eV": {"rev-vdW-DF2": -0.4, "r²SCAN+rVV10": -0.4, "optB88-vdW": -0.36, "RPBE": -0.32}}]}, {"dose": "Al(C2H5)3", "sum": "Al(C2H5)3(g) + I* → Al(C2H5)2I(g) + 1/2 C2H4(g) + 1/2 C2H6(g)", "steps": [{"step": "Al(C2H5)3(g) → Al(C2H5)3*", "rev-vdW-DF2": [-1.23, 0.0, 4.9, 4.8, 4.8], "r²SCAN+rVV10": [-1.34, 0.0, 4.9, 4.8, 4.8], "optB88-vdW": [-1.29, 0.0, 4.9, 4.8, 4.8], "RPBE": [-0.02, 0.0, -0.5, -0.4, -0.2]}, {"step": "Al(C2H5)3* + I* → Al(C2H5)3I*", "note": "Its top isn't a converged saddle, but is held where a learned potential's was.", "rev-vdW-DF2": [0.14, 0.6, 6.3, 7.4, 8.2], "r²SCAN+rVV10": [0.31, 0.86, 3.5, 5.2, 6.3], "optB88-vdW": [0.05, 0.5, 7.4, 8.3, 9.0], "RPBE": [-0.07, 0.28, 9.7, 10.3, 10.7], "log10_prefactor": 12.7}, {"step": "Al(C2H5)3I* → Al(C2H5)2I* + C2H5*", "rev-vdW-DF2": [-0.49, 0.38, 8.1, 8.8, 9.3], "r²SCAN+rVV10": [-0.51, 0.47, 7.2, 8.1, 8.7], "optB88-vdW": [-0.46, 0.39, 8.1, 8.8, 9.3], "RPBE": [-0.49, 0.4, 8.0, 8.7, 9.2], "bonds_at_the_saddle": "Al–C 3.27 Å", "log10_prefactor": 12.2}, {"step": "Al(C2H5)2I* → Al(C2H5)2I(g)", "rev-vdW-DF2": [1.57, 1.57, 1.3, 4.1, 6.0], "r²SCAN+rVV10": [1.65, 1.65, 0.4, 3.3, 5.3], "optB88-vdW": [1.64, 1.64, 0.5, 3.4, 5.4], "RPBE": [0.56, 0.56, 12.0, 12.9, 13.1], "log10_prefactor": 17.8}, {"step": "C2H5* → C2H4* + H*", "times": "1/2", "rev-vdW-DF2": [0.22, 1.27, 0.6, 2.7, 4.2], "r²SCAN+rVV10": [0.1, 1.38, -0.6, 1.8, 3.4], "optB88-vdW": [0.17, 1.26, 0.6, 2.8, 4.3], "RPBE": [0.35, 1.34, -0.2, 2.1, 3.7], "bonds_at_the_saddle": "C–H 1.98 Å", "log10_prefactor": 13.9}, {"step": "C2H5* + H* → C2H6*", "times": "1/2", "rev-vdW-DF2": [-0.25, 1.11, 1.0, 3.1, 4.6], "r²SCAN+rVV10": [-0.33, 0.99, 2.4, 4.2, 5.5], "optB88-vdW": [-0.17, 1.25, -0.5, 1.9, 3.5], "RPBE": [-0.42, 1.17, 0.5, 2.6, 4.1], "bonds_at_the_saddle": "C–H 1.50 Å", "log10_prefactor": 12.9}, {"step": "C2H4* → C2H4(g)", "times": "1/2", "rev-vdW-DF2": [1.19, 1.19, 4.5, 6.7, 8.1], "r²SCAN+rVV10": [1.44, 1.44, 1.8, 4.4, 6.2], "optB88-vdW": [1.24, 1.24, 4.0, 6.2, 7.7], "RPBE": [0.69, 0.69, 9.8, 11.0, 11.8], "log10_prefactor": 17.1}, {"step": "C2H6* → C2H6(g)", "times": "1/2", "rev-vdW-DF2": [0.2, 0.2, 11.8, 12.0, 12.1], "r²SCAN+rVV10": [0.2, 0.2, 11.8, 12.0, 12.1], "optB88-vdW": [0.25, 0.25, 11.3, 11.6, 11.8], "RPBE": [-0.08, 0.0, 13.0, 13.1, 13.1], "log10_prefactor": 13.8}]}]}, "competing_reactions": {"fastest_steps_of_each_reactant_and_ligand": {"CuI*": [{"step": "CuI* → Cu* + I*", "values": "as above"}, {"step": "CuI* + Al* → AlI* + Cu*", "note": "Its top is the highest of several saddles.", "rev-vdW-DF2": [0.44, 0.44, 8.2, 9.1, 9.7], "r²SCAN+rVV10": [0.37, 0.37, 9.0, 9.7, 10.1], "optB88-vdW": [0.41, 0.41, 8.5, 9.4, 10.0], "RPBE": [0.55, 0.55, 7.1, 8.2, 8.9], "bonds_at_the_saddle": "Cu–I 2.50 Å, I–Al 3.18 Å", "log10_prefactor": 13.0}, {"step": "Al(C2H5)3* + CuI* → Al(C2H5)3I* + Cu*", "note": "In DFT further bonds parted beyond its top.", "rev-vdW-DF2": [0.36, 0.51, 5.9, 6.9, 7.6], "r²SCAN+rVV10": [0.32, 0.35, 7.5, 8.3, 8.8], "optB88-vdW": [0.26, 0.48, 6.1, 7.1, 7.8], "RPBE": [0.27, 0.69, 4.0, 5.3, 6.3], "bonds_at_the_saddle": "Cu–I 3.01 Å, Al–I 3.38 Å", "log10_prefactor": 11.4}, {"step": "CuI* → CuI(g)", "rev-vdW-DF2": [3.19, 3.19, -17.3, -11.5, -7.5], "r²SCAN+rVV10": [3.51, 3.51, -20.7, -14.3, -9.9], "optB88-vdW": [3.18, 3.18, -17.2, -11.5, -7.5], "RPBE": [2.55, 2.55, -10.5, -5.9, -2.7], "log10_prefactor": 16.5}], "Al(C2H5)3*": [{"step": "Al(C2H5)3* → Al(C2H5)2* + C2H5*", "rev-vdW-DF2": [-0.16, 0.15, 9.9, 10.2, 10.4], "r²SCAN+rVV10": [-0.18, 0.05, 10.9, 11.1, 11.1], "optB88-vdW": [-0.1, 0.23, 9.1, 9.5, 9.8], "RPBE": [-0.29, 0.27, 8.6, 9.1, 9.5], "bonds_at_the_saddle": "Al–C 2.55 Å", "log10_prefactor": 11.5}, {"step": "Al(C2H5)3* → Al(C2H5)3(g)", "rev-vdW-DF2": [1.23, 1.23, 5.5, 7.7, 9.1], "r²SCAN+rVV10": [1.34, 1.34, 4.3, 6.7, 8.3], "optB88-vdW": [1.29, 1.29, 4.8, 7.1, 8.6], "RPBE": [0.02, 0.02, 13.0, 13.1, 13.1], "log10_prefactor": 18.4}, {"step": "Al(C2H5)3* + CuI* → Al(C2H5)3I* + Cu*", "values": "as above"}], "C2H5*": [{"step": "C2H5* → C2H4* + H*", "values": "as above"}, {"step": "C2H5* → CH3CH* + H*", "rev-vdW-DF2": [0.09, 1.47, -1.5, 1.0, 2.8], "r²SCAN+rVV10": [-0.01, 1.41, -0.8, 1.5, 3.2], "optB88-vdW": [0.05, 1.52, -2.0, 0.5, 2.4], "RPBE": [0.2, 1.64, -3.3, -0.5, 1.5], "bonds_at_the_saddle": "C–H 1.75 Å", "log10_prefactor": 13.9}, {"step": "C2H5* → CH2* + CH3*", "rev-vdW-DF2": [-0.41, 1.72, -4.3, -1.3, 0.9], "r²SCAN+rVV10": [-0.6, 1.64, -3.5, -0.6, 1.4], "optB88-vdW": [-0.46, 1.75, -4.6, -1.5, 0.7], "RPBE": [-0.37, 1.87, -6.0, -2.6, -0.3], "bonds_at_the_saddle": "C–C 2.18 Å", "log10_prefactor": 13.8}]}, "the_precursor_alone": {"about": "One dose and purge of the precursor on the clean face at 400 °C, in rev-vdW-DF2's simulation.", "gases_given_off_less_taken_up_per_nm2": {"I2(g)": 3800, "[CuI]3(g)": -2600, "AlI3(g)": 10, "I(g)": 2.8, "[CuI]2(g)": -0.62, "[CuI]4(g)": -0.51, "CuI(g)": -0.5}, "left_on_each_nm2": {"Cu*": 7.0, "I*": 6.0}, "doubt": "For its gases to leave at 400 °C, the model's crowding has to weaken their binding: I2's by at least 1.2 eV. On a real face they may stay, or react in another way.", "one_of_its_routes": "[CuI]3(g) → 3 Cu(s) + 3/2 I2(g)", "steps": [{"step": "[CuI]3(g) → 3 CuI*", "values": "as above"}, {"step": "CuI* → Cu* + I*", "times": "3", "values": "as above"}, {"step": "2 I* → I2(g)", "times": "3/2", "note": "No minimum was found for I2*, whose pieces stand for it.", "rev-vdW-DF2": [3.45, 3.45, -20.8, -14.6, -10.2], "r²SCAN+rVV10": [3.87, 3.87, -25.3, -18.3, -13.3], "optB88-vdW": [3.46, 3.46, -20.9, -14.6, -10.3], "RPBE": [2.77, 2.77, -13.6, -8.6, -5.1], "log10_prefactor": 15.8}, {"step": "Cu* → Cu(s)", "times": "3", "values": "as above"}]}, "by_thermodynamics": {"about": "Each reactant's most favourable overall reaction by itself or with the film, whatever its rate, among the calculated solids and this network's gases, by rev-vdW-DF2's free energy at 300 °C.", "[CuI]3": {"reaction": "4 CuAl2(s) + [CuI]3(g) → AlI3(s) + 7 CuAl(s)", "electronic energy, and free energy at 200, 300 and 400 °C with each gas at 1 bar, in eV": {"rev-vdW-DF2": [-4.59, -3.45, -3.22, -3.0], "r²SCAN+rVV10": [-5.38, -4.24, -4.02, -3.8], "optB88-vdW": [-4.88, -3.74, -3.52, -3.29], "RPBE": [-2.66, -1.52, -1.29, -1.07]}, "agreement": "The functionals agree on the sign at 300 °C, where they differ by up to 2.73 eV, or 91% of its mean size."}, "Al(C2H5)3": {"reaction": "7 CuAl2(s) + Al(C2H5)3(g) → 2 Al4C3(s) + 7 CuAl(s) + 15/2 H2(g)", "electronic energy, and free energy at 200, 300 and 400 °C with each gas at 1 bar, in eV": {"rev-vdW-DF2": [-0.59, -4.89, -5.46, -6.04], "r²SCAN+rVV10": [-1.11, -5.41, -5.98, -6.56], "optB88-vdW": [-1.54, -5.85, -6.41, -7.0], "RPBE": [1.91, -2.39, -2.96, -3.54]}, "agreement": "The functionals agree on the sign at 300 °C, where they differ by up to 3.45 eV, or 66% of its mean size."}}, "decomposition_in_the_gas": {"method": "Single points in Gaussian bases in our DFT code, on PBE0-D3(BJ) structures, for the single steps that a search with the learned potential OrbMol-v2 found likeliest. Saddles have transition-state theory's rates, and bonds that break without one a ceiling, from rejoining at every collision. The rates are for 10 Pa of the vapour in 100 Pa of N2, and are forward ones alone, so less is lost where the products rejoin. Surfaces, chains and routes of several steps aren't counted, and can be far faster. Against 5 measured rates of silanes' and aluminium alkyls' eliminations at high pressure, the rates were off by a mean factor of 18.1 in ωB97M-V, 19.8 in PBE0-D3(BJ) and 86.0 in r²SCAN-D4. As free-energy barriers, in ωB97M-V, 8 differences between them of over 0.2 eV (0.68 on average) were 29% off, and 100% had the right sign. So ωB97M-V missed our pass mark (tenfold, with differences under 50% off and 85% right in sign). No transition metal's rate was checked, nor the slowing at low pressure. These rates aren't in the simulation.", "[CuI]3": {"fastest_at_400_°C": "CuI → Cu + I", "doubts": ["These are the rates of the route through single CuI alone, and neither the vapour's rate nor a ceiling on it: at 300 °C it's mostly oligomers, which may decompose far faster by themselves."], "log10 of the calculated channels' forward rate per second at 200, 300 and 400 °C": {"ωB97M-V": [-33.1, -24.8, -18.9], "PBE0-D3(BJ)": [-33.4, -25.0, -19.1], "r²SCAN-D4": [-36.4, -27.5, -21.3], "ωB97M(2)": [-36.5, -27.6, -21.3]}, "notes_on_the_results": {"doubts": ["The splitting of Cu2I2 or Cu3I3 or Cu4I4 isn't counted as decomposition. In ωB97M-V, under 0.1% of the formula units in 10 Pa are single CuI at 100 °C, and under 0.1% at 400 °C. The total lacks their reactions with each other, and the oligomers' own channels."]}}, "Al(C2H5)3": {"fastest_at_400_°C": "Al(C2H5)3 → AlH(C2H5)2 + C2H4", "log10 of the calculated channels' forward rate per second at 200, 300 and 400 °C": {"ωB97M-V": [-1.5, 1.0, 2.8], "PBE0-D3(BJ)": [-0.8, 1.6, 3.3], "r²SCAN-D4": [0.5, 2.6, 4.2], "ωB97M(2)": [-2.0, 0.6, 2.4], "CCSD(T)": [-1.8, 0.8, 2.6]}}}}, "simulated_growth": {"about": "Simulated every 25 °C. Growth is the metal's atoms a nm² in the last cycle, and counts from 0.15. It's unlimited, as in chemical vapour deposition, if it's over 30 or if a dose of the precursor by itself still deposits over a quarter as much after 200 to 1,900 s of it, on the shared steps, which lack any traps or routes that this cycle's add. That deposit may then still be changing, by tenfold or more. What one reactant deposits otherwise is named at about that share, and etching is a net loss of the metal. Such rates assume an endless supply of gas. Self-limited growth needn't be saturated, since the cycle may clear the residues that stop a reactant by itself. A window is where growth is self-limited, the metal's share of the deposit is within 9 at.% of the film's, the precursor doesn't go on depositing with its residues, and no foreign solid is named. One is named only if it's favoured at the end of every dose (in unlimited growth, of the precursor's), among the elements and the incomplete set of compounds, nearly all binary, that were calculated. The face also has to hold over one atom a nm² of each of its foreign elements, even if only in whole ligands, so a solid may be favoured within a window too. Of several, the one that gains most for each of its atoms is named, though another may be more stable. Where the cycles swing, and no solid passes that test in all of them, one that passes it in over half of them is named. All four functionals put every checked deposition from a halide, a carbonyl or RuO4 too far uphill, by about half of its enthalpy's mean size, so a lack of growth, or etching, may be false even where they agree.", "doubt": "For this halide the functionals may err downhill. rev-vdW-DF2's enthalpy of 1/4 [CuI]4(g) → Cu(s) + 1/2 I2(g) at 25 °C is 0.16 eV, 62% under ωB97M-V's 0.42 (which uses the metal's measured sublimation), and optB88-vdW's is near it. So their growth, above all by the precursor alone, may be false or begin too cold. Any metal from the precursor by itself grows at this compound face's rates, though it would soon cover the face, so such growth may be false. In RPBE the equations couldn't be integrated at some temperatures up to 400 °C, which count as giving no growth. In rev-vdW-DF2 CuI's dose is over 10,000 times its vapour pressure at 50 to 175 °C, so it would probably just condense there. The model doesn't let it, so any growth there may be false. At 200 to 225 °C in optB88-vdW the cycles don't settle, but swing, and their mean is given. Such swings need the model's uniform layer, and may not be real. In rev-vdW-DF2 at 175 to 200 °C a dose converts or removes nearly all of the main solid in the one layer within reach, so with a deeper reach it might go on. Near or below the simulated amounts of Cu*, C2H5* and CH*, DFT's layers rebuild the face or react, so their saturation is unsure, and a real face may go on reacting.", "rev-vdW-DF2": {"outcomes": {"50 °C": "no growth of CuAl2", "75 to 150 °C": "self-limited growth, off the film's composition, with solid C favoured", "200 °C": "unlimited growth, off the film's composition, with solid C favoured; a dose converts or removes nearly all of the main solid within reach, so the amounts may depend on that assumed depth", "225 to 325 °C": "unlimited growth, off the film's composition, with solid C favoured", "350 to 425 °C": "unlimited growth, off the film's composition", "450 to 475 °C": "unlimited growth, off the film's composition, with solid C favoured", "500 to 550 °C": "unlimited growth, off the film's composition, with solid C favoured; the co-reactant by itself, from the clean face, goes on depositing its own metal", "575 to 650 °C": "unlimited growth, with solid C favoured; the co-reactant by itself, from the clean face, goes on depositing its own metal"}, "°C": [100, 150, 200, 250, 300, 350, 400], "Cu in a cycle": [1.3, 8.3, 30, 42, 230, 1700, 6900], "Al in a cycle": [0, 0.76, 23, 20, 120, 780, 3300], "Cu from the precursor alone": [0.047, 1.1, 14, 100, 550, 2300, 7600], "atoms from Al(C2H5)3 alone, in one dose after a long exposure of the clean face": [0.046, 0.023, 0.03, 1.9, 12, 71, 420], "still_changing_in_the_last_cycle": "200 to 225 °C", "at_50_°C_where_the_cycles_give_no_growth": {"left_on_each_nm2": {"C2H5*": 6.7, "Cu*": 4.8, "Al(C2H5)3I*": 1.9}, "most_limiting_step": "C2H5* → C2H4* + H*, in the dose and purge of Al(C2H5)3. Its barrier on the bare face is 1.27 eV. Made ten times faster both ways, it raises the growth a few cycles later from 0.036 to 0.25, the most of 7 tried that pile up no residue. Over the last 20 of 200 more cycles the mean growth is 0.25 with that haste, and 0.036 without."}}, "r²SCAN+rVV10": {"°C": [100, 150, 200, 250, 300, 350, 400], "Cu in a cycle": [0.068, 0.24, 1.3, 10, 13, 28, 110], "Al in a cycle": [0, 0, 0, 2.0, 4.6, 18, 84], "Cu from the precursor alone": [0, 0, 0.066, 0.58, 4.1, 24, 110], "atoms from Al(C2H5)3 alone, in one dose after a long exposure of the clean face": [0, 0, 0, 0.022, 0.13, 2.1, 18], "still_changing_in_the_last_cycle": "100 to 125 and 250 to 275 °C", "earlier_cycles_that_did_grow_where_the_last_doesn't,_if_ten_or_more": {"50 °C": 10, "100 °C": 47, "125 °C": 40}, "at_125_°C_where_the_cycles_give_no_growth": {"left_on_each_nm2": {"CH3CH*": 6.6, "CH2CH*": 3.0, "Cu*": 1.3, "Al(C2H5)3I*": 0.088}, "most_limiting_step": "CH3CH* → CH2CH* + H*, in the dose and purge of Al(C2H5)3. Its barrier on the bare face is 1.41 eV. Made ten times faster both ways, it raises the growth a few cycles later from 0.03 to 0.046, the most of 7 tried that pile up no residue. Over the last 20 of 200 more cycles the mean growth is 0.053 with that haste, and 0.033 without."}}, "optB88-vdW": {"outcomes": {"50 °C": "no growth of CuAl2", "75 to 100 °C": "self-limited growth, off the film's composition", "125 to 150 °C": "self-limited growth, off the film's composition, with solid C favoured", "200 to 225 °C": "unlimited growth, off the film's composition, with solid C favoured; a dose converts or removes nearly all of the main solid within reach, so the amounts may depend on that assumed depth", "250 to 375 °C": "unlimited growth, off the film's composition, with solid C favoured", "400 °C": "unlimited growth, off the film's composition", "425 to 475 °C": "unlimited growth, off the film's composition, with solid C favoured", "500 to 550 °C": "unlimited growth, off the film's composition, with solid C favoured; the co-reactant by itself, from the clean face, goes on depositing its own metal", "575 to 650 °C": "unlimited growth, with solid C favoured; the co-reactant by itself, from the clean face, goes on depositing its own metal"}, "°C": [100, 150, 200, 250, 300, 350, 400], "Cu in a cycle": [1.2, 8.1, 42, 40, 150, 1300, 6400], "Al in a cycle": [0, 0.65, 38, 36, 95, 630, 3100], "Cu from the precursor alone": [0.048, 1.1, 14, 110, 560, 2300, 7700], "atoms from Al(C2H5)3 alone, in one dose after a long exposure of the clean face": [0.062, 0.29, 0.028, 4.0, 22, 77, 410], "still_changing_in_the_last_cycle": "150 °C", "where_the_layer_swings_from_cycle_to_cycle_so_that_the_last_ones'_mean_is_given": "200 to 225 °C", "at_50_°C_where_the_cycles_give_no_growth": {"left_on_each_nm2": {"Cu*": 8.5, "C2H5*": 6.7, "Al(C2H5)3I*": 1.9}, "most_limiting_step": "C2H5* → C2H4* + H*, in the dose and purge of Al(C2H5)3. Its barrier on the bare face is 1.26 eV. Made ten times faster both ways, it raises the growth a few cycles later from 0.03 to 0.21, the most of 8 tried that pile up no residue. Over the last 20 of 200 more cycles the mean growth is 0.21 with that haste, and 0.03 without."}}, "RPBE": {"outcomes": {"50 °C": "no growth of CuAl2", "75 °C": "the equations couldn't be integrated", "100 to 150 °C": "self-limited growth, off the film's composition", "175 to 200 °C": "no growth of CuAl2", "225 to 650 °C": "unlimited growth, off the film's composition"}, "°C": [100, 150, 200, 250, 300, 350, 400], "Cu in a cycle": [0.32, 0.24, 0.11, 0.43, 1.7, 5.9, 17], "Al in a cycle": [0, 0, 0, 0, 0, 0, 0], "Cu from the precursor alone": [0, 0.0066, 0.061, 0.38, 1.6, 5.8, 17], "earlier_cycles_that_did_grow_where_the_last_doesn't,_if_ten_or_more": {"50 °C": 19}, "at_50_°C_where_the_cycles_give_no_growth": {"left_on_each_nm2": {"Cu*": 11, "C2H5*": 4.8}, "most_limiting_step": "Cu(C2H5)* → Cu(C2H4)* + H*, in the dose and purge of Al(C2H5)3. Its barrier on the bare face is 0.97 eV. Made ten times faster both ways, it raises the growth a few cycles later from 0.0046 to 0.02, the most of 10 tried that pile up no residue. Over the last 20 of 200 more cycles the mean growth is 0.027 with that haste, and 0.0046 without."}}, "rev-vdW-DF2, if every adsorbate crowds every other": {"50 to 75 °C": "no growth of CuAl2", "100 °C": "no growth of CuAl2, with solid C favoured", "125 to 200 °C": "unlimited growth, off the film's composition", "225 to 300 °C": "unlimited growth, off the film's composition, with solid C favoured", "325 to 425 °C": "unlimited growth, off the film's composition", "450 to 650 °C": "unlimited growth, off the film's composition, with solid C favoured"}, "rev-vdW-DF2, if a metal atom can join or leave the film with one halogen, as at a kink": {"50 °C": "no growth of CuAl2", "75 to 150 °C": "self-limited growth, off the film's composition, with solid C favoured", "175 °C": "self-limited growth, off the film's composition, with solid C favoured; a dose converts or removes nearly all of the main solid within reach, so the amounts may depend on that assumed depth", "200 °C": "unlimited growth, off the film's composition, with solid C favoured; a dose converts or removes nearly all of the main solid within reach, so the amounts may depend on that assumed depth", "225 to 325 °C": "unlimited growth, off the film's composition, with solid C favoured", "350 to 425 °C": "unlimited growth, off the film's composition", "450 to 475 °C": "unlimited growth, off the film's composition, with solid C favoured", "500 to 550 °C": "unlimited growth, off the film's composition, with solid C favoured; the co-reactant by itself, from the clean face, goes on depositing its own metal", "575 to 650 °C": "unlimited growth, with solid C favoured; the co-reactant by itself, from the clean face, goes on depositing its own metal"}}, "one_simulated_cycle": {"about": "Cycle 100 of rev-vdW-DF2's simulation at 125 °C, on each nm². Only the largest amounts are given.", "doses": [{"dose": "[CuI]3", "gases_given_off_less_taken_up": {"[CuI]3(g)": -1.2, "C2H6(g)": 1.1, "C2H4(g)": 1.0, "[CuI]4(g)": -0.018, "I2(g)": 0.014, "C2H2(g)": 0.0094}, "left_after_its_purge": {"Cu*": 5.5, "I*": 3.5, "C2H5*": 1.3, "CH2CH*": 1.2, "Al(C2H5)3I*": 0.075, "CH3CH*": 0.072}, "change_in_solids": {"Cu(s)": 4.0, "Cu3Al(s)": -0.068}}, {"dose": "Al(C2H5)3", "gases_given_off_less_taken_up": {"Al(C2H5)3(g)": -3.7, "Al(C2H5)2I(g)": 3.7, "C2H4(g)": 1.3, "H2(g)": 0.43, "C2H6(g)": 0.41}, "left_after_its_purge": {"Cu*": 5.5, "C2H5*": 3.6, "CH2CH*": 1.2, "CH3CH*": 0.072}, "change_in_solids": {"Cu(s)": -0.35, "Cu3Al(s)": 0.084}}]}, "simulated_window_up_to_400_°C": {"rev-vdW-DF2": "none", "r²SCAN+rVV10": "none", "optB88-vdW": "none", "RPBE": "none", "agreement": "No functional has one.", "rev-vdW-DF2, if every adsorbate crowds every other": "none", "rev-vdW-DF2, if the steps whose tops weren't found have no barrier": "none", "rev-vdW-DF2, if a metal atom can join or leave the film with one halogen, as at a kink": "none", "self-limited growth, without the window's other conditions": {"rev-vdW-DF2": "75 to 175 °C", "r²SCAN+rVV10": "150 to 275 °C", "optB88-vdW": "75 to 175 °C", "RPBE": "100 to 150 °C"}}}